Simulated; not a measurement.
{"formula": "Y2Ir", "space_group": "Pnma", "property": "Bader charges", "method": {"name": "r²SCAN, with Bader's analysis of the density", "program": "our DFT code", "known_error": "In our tests on over 100 crystals, our DFT code's and VASP's mean charges of an element differed by 0.01 e in the median, and by about 0.3 e at most, in perchlorates, where our DFT code's match a calculation with all the electrons."}, "notes": ["Sites are numbered by element in the order of the structure's list, and are given only where an element's atoms differ by 0.05 e or more.", "A Bader charge is not an oxidation state: in a salt it's usually smaller, and in an alloy it also counts how the atoms share the space.", "Our own script averages the atoms' charges, and gives any maximum of the density on a bond between two like atoms of a non-metal or metalloid to those atoms.", "Electrons between the atoms, as in an electride, count as an atom's unless the density has a maximum there.", "The values leave out spin–orbit coupling."], "structure": {"cell": {"a": 7.232, "b": 4.606, "c": 8.818}, "sites": [["Y", "4c", 0.006, 0.25, 0.1608], ["Y", "4c", 0.1411, 0.25, 0.5823], ["Ir", "4c", 0.243, 0.25, 0.9095]], "relaxed_in": "r²SCAN", "starting_structure": "a calculated one from the Open Quantum Materials Database"}, "values": {"mean_charges_e": {"Y": 1.46, "Ir": -2.93}, "charges_of_unlike_sites_e": {"Y1": 1.5, "Y2": 1.43}, "mean_basin_volumes_Å3": {"Y": 17.4, "Ir": 38.7}}, "ground_state": {"method": "r²SCAN", "program": "our DFT code", "energy_above_hull_meV_per_atom": 27, "magnetic_order": "none"}, "run_times": {"this_property": ["Our DFT code, r²SCAN single point with Bader charges (12 atoms, 320 k-points): 16 s on 16 vCPUs (AMD EPYC)."]}}